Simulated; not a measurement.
{"formula": "HgZnS2", "space_group": "Pmn2_1", "property": "lattice thermal conductivity", "of": {"temperature_K": 600}, "method": {"name": "the phonons' Boltzmann equation with three-phonon, four-phonon and isotope scattering, and wave-like tunnelling between branches, on forces from r²SCAN", "program": "The DFT code, phono3py 4.13 and FourPhonon 1.3, with our own scripts for the force constants", "known_error": "In our tests near 300 K, some in PBEsol, crystals that were too anharmonic for this method or had imaginary modes came out at 0.3 to 4 times the measured value."}, "notes": ["Hg and Zn are ordered here on sites with like surroundings, over which a real sample may mix them at random. The conductivity is the ordered model's. Scattering by disorder is left out, so the disordered alloy's may be several times lower, above all where it mixes unlike masses.", "Wavevectors q are in the reciprocal axes of the conventional cell.", "The values leave out spin–orbit coupling."], "caution": "Some of these results are doubtful; see the notes after them.", "values": {"conductivity_W_per_m_K": null}, "structure": {"cell": {"a": 3.959, "b": 8.032, "c": 5.66}, "sites": [["Hg", "2a", 0, 0.1402, 0], ["Zn", "2a", 0, 0.6165, 0.0062], ["S", "2a", 0, 0.3956, 0.7342], ["S", "2a", 0, 0.8606, 0.7869]], "relaxed_in": "r²SCAN", "starting_structure": "a calculated one from the Alexandria database"}, "ground_state": {"method": "r²SCAN", "program": "dft", "energy_above_hull_meV_per_atom": 31, "magnetic_order": "none"}, "notes_on_the_results": {"notes": ["The conductivity isn't settled, since in displacements as large as thermal motion's at 600 K the cubic forces are 33.5% of the harmonic ones, and we trust force constants of the lattice at rest only up to 30%. The fitted force constants give no imaginary phonon.", "Its phonons' widths are on average 9.7% of their frequencies, where we trust this perturbation theory only up to 8%. Without four-phonon scattering, whose calculated rates are unsure once they are so high, the mean width would be 5.4%. The solution itself came to 0.63 W/(m K), as a mean over directions. That and the figures below may be far off, and count as no values. In our tests, crystals that were too anharmonic mostly came out at 0.4 to 0.9 times their measured conductivities, but CuI at 4 times. The force constants were fitted to the forces in 178 randomly displaced supercells, with Born charges found by perturbation theory with r²SCAN.", "By direction, the solution came to 0.84 W/(m K) along a, 0.46 along b and 0.58 along c.", "The heat capacity is 1.80 MJ/(m³ K). In displacements as large as classical thermal motion's, the cubic forces are 33% of the harmonic ones. The strongest bonds set that figure, which says little of a loosely held atom. Over all the modes, most of which carry little heat, the phonons' widths are on average 9.7% of their frequencies, and would be 5.4% without four-phonon scattering. Four-phonon collisions make 42% of the scattering of those that carry the heat.", "Half of the heat is carried by phonons below 50 cm⁻¹, and nine tenths below 125, in a spectrum that reaches 326 and whose widest gap runs from 175 to 192. Half is carried by free paths of over 4.4 nm, in modes that hold 1.2% of the heat capacity. Half is carried by phonons that are faster than 1.6 km/s, and half by those that live longer than 2.3 ps. These medians follow whichever modes still carry the heat, so more scattering can raise them.", "By frequency, in steps of 20 cm⁻¹ from zero, the shares of the heat are 35, 11, 7, 8, 14, 12, 2, 3 and 2%, with 5% above 180. By branch, counted from the lowest at each wavevector, the first 6 carry 21, 19, 4, 3, 4 and 3%, and the other 18 together 46%.", "These are the 8 modes with the largest shares of the heat on this mesh of 1,309 wavevectors, each with its number of equivalent wavevectors, its frequency, speed and lifetime, and their joint share: branch 2 at q = (0, 1/7, 0), ×2, 15 cm⁻¹, 2.4 km/s, 48 ps, 4.3%; branch 2 at q = (1/17, 0, 0), ×2, 12 cm⁻¹, 2.4 km/s, 60 ps, 4.2%; branch 1 at q = (1/17, 1/7, 1/11), ×8, 14 cm⁻¹, 1.4 km/s, 41 ps, 3.6%; branch 2 at q = (0, 0, 1/11), ×2, 12 cm⁻¹, 2.0 km/s, 55 ps, 2.9%; branch 1 at q = (1/17, 1/7, 0), ×4, 13 cm⁻¹, 1.9 km/s, 32 ps, 2.8%; branch 1 at q = (1/17, 0, 1/11), ×4, 12 cm⁻¹, 1.9 km/s, 32 ps, 2.6%; branch 1 at q = (0, 1/7, 1/11), ×4, 13 cm⁻¹, 1.5 km/s, 43 ps, 2.5%; branch 1 at q = (0, 0, 1/11), ×2, 11 cm⁻¹, 2.0 km/s, 28 ps, 1.5%. The modes nearest Γ also stand for the longer waves that the mesh misses, so their shares, and those of the lowest frequencies, depend on the mesh. The four-phonon rates are sampled at random, so the lifetime and share of a mode that is scattered mostly that way can be far off.", "It would be 92% higher without four-phonon scattering, 1% higher with one isotope of each element, and 1% lower by relaxation times, which treat every collision as resisting the flow. The rise without four-phonon scattering is more than those collisions' share suggests, partly since it rests on modes with little other scattering, which are sampled coarsely. Tunnelling between modes gives 25% of it, or 0.16 W/(m K), which is left out of the shares of the heat above. Our own correction for the longest sound waves, which phono3py's mesh samples poorly, gives 9% of the conductivity. In grains of 100 nm, whose walls scatter every phonon, it is 0.54 W/(m K), or 86% as much. That includes 0.16 W/(m K) of tunnelling, which was calculated again with the walls' scattering added to the modes' widths. Of the heat in those grains, tunnelling aside, half is carried below 71 cm⁻¹ and nine tenths below 153, and the lowest three branches carry 33%. With tunnelling, the conductivity within such a grain is 0.76 W/(m K) along a, 0.38 along b and 0.49 along c. Tunnelling isn't calculated again for the mean values without four-phonon scattering and with one isotope of each element, but is held at 0.16 W/(m K).", "By the fitted force constants, the lowest optical mode at Γ is 22 cm⁻¹, moving the atoms mostly along a, with 94% of its kinetic energy on Hg; and the lowest mode of the waves that double the cell, at q = (0, 1/2, 0), is 20 cm⁻¹, moving the atoms mostly along a, with 85% of its kinetic energy on Hg. Under 40 cm⁻¹ the fit can be off by tens of cm⁻¹, and can hide a weak instability. A mode can be low because its atoms are heavy, so these shares needn't show which atom is held most loosely.", "At 600 K its phonons are strongly damped. Heat then also shifts their frequencies, which is left out, and can change the value by a third or more.", "Its harmonic spectrum, by frozen waves, leaves it unsettled whether any mode is imaginary.", "The remaining notes are on the crystal's structure and ground state.", "Without spin–orbit coupling, a narrow gap in r²SCAN of a compound of Sb, Te, Hg or Tl can be too wide as well as too narrow."]}, "run_times": {"this_property": ["Drawing of randomly displaced supercells: 2 s on 4 vCPUs (AMD EPYC).", "r²SCAN single point, 78 runs: from 5 s (40 atoms, 2×2×2 k-mesh) to 20 s (40 atoms, 3×3×3 k-mesh) on 16 vCPUs (AMD EPYC), summing to 13 min.", "r²SCAN single point, 104 runs: from 13 s (24 atoms, 12 k-points) to 30 s (32 atoms, 12 k-points) on 4 vCPUs (AMD EPYC), summing to 34 min.", "r²SCAN DFPT permittivity and Born charges with their ground state (8 atoms, 120 k-points, 350-point k-mesh for the density and further k-points of its own for the field's response): 74 s on 16 vCPUs (AMD EPYC).", "phono3py and FourPhonon, phonon Boltzmann transport with three-phonon scattering and randomly sampled four-phonon processes, after a fit of force constants to given forces (8 atoms, 1,309 three-phonon q-points): 4.0 min on 16 vCPUs (AMD EPYC).", "Together these used 7.2 vCPU-hours."]}}